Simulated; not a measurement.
{"formula": "YRuGa4", "space_group": "P2_1/m", "property": "electric field gradients and quadrupole couplings", "method": {"name": "r²SCAN", "program": "dft", "known_error": "In our tests on 74 crystals, 83 quadrupole couplings of various elements lay typically 10% from the measured ones, and within 25% four times in five, though small ones can be far off."}, "notes": ["The gradients are for atoms at rest. Vzz is the tensor's principal value of largest size. A coupling is the size of eQVzz/h, for the isotope's tabulated quadrupole moment Q (Stone, IAEA, INDC(NDS)-0833, 2021). A site's number counts its element's sites in the structure's order."], "caution": "Some of these results are doubtful; see the notes after them.", "values": {"sites": {"Y": {"Vzz_1e21_V_per_m2": -3.52, "asymmetry": 0.19}, "Ru": {"Vzz_1e21_V_per_m2": 4.54, "asymmetry": 0.98, "isotope": "101Ru", "quadrupole_coupling_size_MHz": 50.5, "highest_NQR_line_MHz": 13.4}, "Ga1": {"Vzz_1e21_V_per_m2": -5.5, "asymmetry": 1.0, "isotope": "69Ga", "quadrupole_coupling_size_MHz": 22.7, "highest_NQR_line_MHz": 13.1}, "Ga2": {"Vzz_1e21_V_per_m2": -12.9, "asymmetry": 0.28, "Vzz_axis": "towards a neighbouring Ru", "isotope": "69Ga", "quadrupole_coupling_size_MHz": 53.4, "highest_NQR_line_MHz": 27.1}, "Ga3": {"Vzz_1e21_V_per_m2": 7.01, "asymmetry": 0.74, "Vzz_axis": "at 52° to its shortest bond (to Ru)", "isotope": "69Ga", "quadrupole_coupling_size_MHz": 29.0, "highest_NQR_line_MHz": 15.8}}}, "structure": {"cell": {"a": 4.228, "b": 6.272, "c": 8.15, "beta": 101.66}, "sites": [["Y", "2e", 0.4091, 0.25, 0.7695], ["Ru", "2e", 0.6667, 0.25, 0.444], ["Ga", "2a", 0, 0, 0], ["Ga", "2e", 0.5527, 0.25, 0.1372], ["Ga", "4f", 0.1338, 0.0463, 0.3603]], "relaxed_in": "r²SCAN", "starting_structure": "a calculated one from the Alexandria database"}, "ground_state": {"method": "r²SCAN", "program": "dft", "energy_above_hull_meV_per_atom": 92, "magnetic_order": "none"}, "notes_on_the_results": {"notes": ["By Löwdin's projections, Ga1's p orbital along the axis of Vzz holds 0.77 electrons, and the two across it 0.64 each on average; Ga2's p orbital along the axis of Vzz holds 0.81 electrons, and the two across it 0.61 each on average; Ga3's p orbital along the axis of Vzz holds 0.64 electrons, and the two across it 0.75 each on average. These counts move charge from anions to cations, so they compare only between sites with like neighbours, and to about 0.03 electron. In our tests such counts followed large changes of a gradient, but not always those of about 10%.", "At Y and Ru, a coarser mesh of k-points may change the gradient by up to a quarter, or by 0.04 × 10²¹ V/m² where it is small.", "Where the asymmetry is near 1, Vzz's sign and axis say little."]}, "run_times": {"this_property": ["r²SCAN single point with electric field gradients, 2 runs (12 atoms): 22 s (400 k-points) and 39 s (900 k-points) on 16 vCPUs (Intel Xeon).", "r²SCAN single point (12 atoms, 400 k-points): 29 s on 16 vCPUs (Intel Xeon).", "Together these used 24 vCPU-minutes."]}}